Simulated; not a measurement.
{"formula": "MnFeCo2", "space_group": "P4/mmm", "property": "surface energy and work function", "of": {"face": "(1 0 1)", "termination": "half a plane of Fe, with Co at 0.66 Å beneath it as cut"}, "method": {"name": "r²SCAN on a slab", "program": "dft", "known_error": "In our r²SCAN tests on four faces of Fe and Ni, work functions were 0.25 to 1.0 eV too low, and Fe's mean surface energy matched measurement; other magnets' are untested."}, "notes": ["The slab was started in the crystal's magnetic order, and no other was tried at the face.", "The surface stress is rough: in our test on one face of a metal, it went from 0.8 to 1.9 N/m with the mesh and the thickness.", "The moments are sizes, for each element's outermost atoms, however deep those lie. Each is within a sphere whose radius is about 0.4 of its atom's shortest bond, so a change in that bond at the face changes the value by that alone.", "The cut leaves half of one plane on each side, and a face that ends in a whole plane can have very different values.", "The cut breaks 22.1 Fe–Co (2.44 Å), 22.1 Mn–Co (2.50 Å), 11.0 Co–Co (2.84 Å), 5.5 Fe–Fe (2.84 Å), 5.5 Mn–Fe (2.85 Å) and 5.5 Mn–Mn (2.84 Å) bonds per nm², for the two new faces together.", "The slab is bare and stoichiometric. A learned potential (PET-OMat) chose its cut and starting positions, from which r²SCAN relaxed it. A reconstruction may have been missed, and no other thickness was tried.", "The remaining notes are on the crystal's structure and ground state.", "r²SCAN puts the magnetic metals Cr, Fe and Co too low in energy beside many of their compounds, so one that has been made can seem unstable, most of all where that element is among its competing phases.", "r²SCAN can give a metal moments that are too large, or that the real one lacks, and can choose the wrong order."], "values": {"surface_energy_J_per_m2": 2.61, "work_function_eV": 4.17, "tensile_surface_stress_averaged_over_directions_N_per_m": 1.1, "outer_atoms_move_out_from_slab_middle_A": {"Fe": -0.1}, "moment_within_spheres_of_topmost_atoms_μB": {"Fe": 3.16, "Co": 1.99, "Mn": 3.71}, "their_moment_within_spheres_in_the_crystal_μB": {"Fe": 2.96, "Co": 1.74, "Mn": 3.25}}, "structure": {"cell": {"a": 2.845, "c": 5.706}, "sites": [["Mn", "1a", 0, 0, 0], ["Fe", "1b", 0, 0, 0.5], ["Co", "2h", 0.5, 0.5, 0.2588]], "relaxed_in": "r²SCAN", "starting_structure": "a guess, made by putting other elements into another crystal's structure, and relaxing or resizing it with learned potentials", "slab": {"atoms": 40, "thickness_A": 12.7, "surface_cell": {"a": 2.84, "b": 12.75, "gamma": 90.0}}}, "ground_state": {"method": "r²SCAN", "program": "dft", "energy_above_hull_meV_per_atom": 19, "magnetic_order": "ferromagnetic"}, "notes_on_the_results": {"notes": ["Another cut of this face gives 2.62 J/m², as the mean of its two sides."]}, "run_times": {"this_property": ["The learned potential PET-OMat, first guess at the structure, which DFT may not use (4 atoms): 8 s on 4 vCPUs (AMD EPYC).", "The learned potential PET-OMat, screening and relaxations of candidate slabs, 3 runs (at most 96 atoms): from 22 s (1 face) to 96 s (14 faces) on 16 vCPUs (AMD EPYC), summing to 2.8 min.", "r²SCAN relaxation in a fixed cell, 4 runs (spin-polarised, cell with vacuum): from 24 s (12 atoms, 169 k-points, 4 steps) to 1.8 min (20 atoms, 78 k-points, 5 steps) on 16 vCPUs (AMD EPYC), summing to 4.8 min.", "r²SCAN single point, 5 runs (spin-polarised): from 28 s (12 atoms, 361 k-points, cell with vacuum) to 2.0 min (40 atoms, 95 k-points, cell with vacuum) on 16 vCPUs (AMD EPYC), summing to 5.4 min.", "r²SCAN single point, 3 runs (4 atoms, spin-polarised): from 30 s (4,332 k-points) to 51 s (4,446 k-points) on 4 vCPUs (AMD EPYC), summing to 2.1 min.", "Together these used 3.6 vCPU-hours.", "These runs were for 4 cuts of its faces together."]}}